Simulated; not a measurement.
{"formula": "Sc2Co3Al", "space_group": "P6_3/mmc", "property": "relaxed structure and formation energy", "method": {"name": "r²SCAN", "program": "dft", "known_error": "On magnetic metals in our tests, it missed measured formation enthalpies by 0.08 eV per atom and volumes by 2% on average. Its competing phases and elements may have used any of our builds. Put on one zero, their energies agreed within 0.13 meV per atom in nine of ten, but about one magnetic run in fifty ended in another state."}, "notes": ["A learned potential took the relaxation's first steps, and DFT finished it. No distortion of lower symmetry was looked for, except any that an order of spins or orbitals brings, so the crystal may be unstable against one.", "The hull is built from a list of measured and predicted phases of these elements, in the same method. Most of those were relaxed by a learned potential and then loosely by DFT, which in a few left the potential's cell as it was.", "In our tests the cohesive energies of 22 transition metals missed by 0.4 eV per atom on average, and a compound carries its elements' errors in proportion.", "The states at the Fermi level are averaged over about 0.1 eV.", "The formation energy is relative to hcp Sc (ferromagnetic in r²SCAN, unlike the real metal; the moments lower that metal by about 40 meV per Sc atom), ferromagnetic fcc Co (lower in r²SCAN than its usual form) and fcc Al.", "r²SCAN puts the magnetic metals Cr, Fe and Co too low in energy beside many of their compounds, so one that has been made can seem unstable, most of all where that element is among its competing phases. In our tests, the formation energies of CoSb, Co₂P, Zr₂Co, HfCo₂, FeGe, FeSi and Cr₃Si lay about 0.1 to 0.2 eV per atom above measured ones, but those of Pt's alloys with Cr or Fe (CrPt₃, FePt, FePt₃ and Fe₃Pt) lay about as far below.", "r²SCAN can give a metal moments that are too large, or that the real one lacks, and can choose the wrong order."], "structure": {"cell": {"a": 4.972, "c": 8.207}, "sites": [["Sc", "4f", "1/3", "2/3", 0.0685], ["Co", "6h", 0.8271, 0.6542, 0.25], ["Al", "2a", 0, 0, 0]], "relaxed_in": "r²SCAN", "before_relaxation": {"source": "a calculated one from the Alexandria database", "space_group": "P6_3/mmc", "cell": {"a": 5.068, "c": 7.704}, "sites": [["Sc", "4f", "1/3", "2/3", 0.0633], ["Co", "6h", 0.8255, 0.651, 0.25], ["Al", "2a", 0, 0, 0]]}}, "values": {"formation_energy_eV_per_atom": -0.382, "energy_above_hull_meV_per_atom": 0, "cohesive_energy_eV_per_atom": 4.69, "band_gap_eV": 0.0, "states_at_fermi_level_per_eV_per_atom": 0.71, "unenhanced_sommerfeld_coefficient_mJ_per_K2_per_mol_of_atoms": 1.67, "density_g_per_cm3": 5.55, "volume_Å3_per_atom": 14.64, "magnetic_order": "ferromagnetic", "kind_of_order_is_decided_in_this_method": true, "net_moment_μB_per_formula_unit": 3.68, "dimensions_of_bonding": 3, "is_polar": false, "nearest_neighbours_Å": {"Co–Co": 2.39, "Co–Al": 2.53, "Sc–Co": 2.9}, "neighbours": {"Sc": "9 Co (6 at 2.90 and 3 at 2.96 Å), 3 Al at 2.92 Å and 4 Sc (1 at 2.98 and 3 at 3.08 Å)", "Co": "4 Co (2 at 2.39 and 2 at 2.58 Å), 2 Al at 2.53 Å and 6 Sc (4 at 2.90 and 2 at 2.96 Å) [icosahedron]", "Al": "6 Co at 2.53 Å and 6 Sc at 2.92 Å [icosahedron]"}, "lowest_mixture_of_other_formulas": [{"formula": "ScCo2Al", "space_group": "Fm-3m", "share_of_atoms": 0.667, "formation_energy_eV_per_atom": -0.416, "structure_is_from": "the Materials Project"}, {"formula": "ScCo", "space_group": "Pm-3m", "share_of_atoms": 0.333, "formation_energy_eV_per_atom": -0.295, "structure_is_from": "the Materials Project"}], "energy_above_that_mixture_meV_per_atom": -6}, "notes_on_the_results": {"notes": ["Another structure of this formula, one from the Materials Project in space group R-3m, lies 13 meV per atom above the crystal.", "The relaxed crystal is itself among the listed phases, one from Alexandria."]}, "run_times": {"relaxation_and_ground_state": ["The learned potential PET-OMat, first guess at the structure, which DFT may not use (12 atoms): 10 s on 4 vCPUs (AMD EPYC).", "r²SCAN single point, 5 runs (12 atoms): from 8 s (75 k-points, spin-polarised) to 25 s (320 k-points, spin-polarised, light settings) on 4 vCPUs (AMD EPYC), summing to 81 s.", "r²SCAN single point, 10 runs (spin-polarised): from 10 s (12 atoms, 320 k-points, light settings) to 56 s (24 atoms, 160 k-points, light settings) on 16 vCPUs (AMD EPYC), summing to 3.5 min.", "r²SCAN relaxation, 7 runs (12 atoms, spin-polarised): from 13 s (320 k-points, 2 steps) to 76 s (320 k-points, 11 steps) on 16 vCPUs (AMD EPYC), summing to 3.4 min.", "r²SCAN single point with band energies (12 atoms, 600 k-points, bands at 125 k-points, spin-polarised): 24 s on 16 vCPUs (AMD EPYC).", "Together these used 2.0 vCPU-hours."]}}